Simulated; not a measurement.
{"formula": "Cs3KI4", "space_group": "Cmmm", "property": "relaxed structure and formation energy", "method": {"name": "r²SCAN+rVV10", "program": "our DFT code"}, "notes": ["A learned potential took the relaxation's first steps, and DFT finished it. No distortion of lower symmetry was looked for, except any that an order of spins or orbitals brings, so the crystal may be unstable against one.", "The values with spin–orbit coupling rest on a further run, with no atom moved. All the others leave it out. In our tests on six compounds, our DFT code and VASP differed by 0.01 eV per atom on average in the coupling's effect on the formation energy.", "The hull is built from a list of measured and predicted phases of these elements, in the same method. Most of those were relaxed by a learned potential and then loosely by DFT, which in a few left the potential's cell as it was.", "A label such as Cs1 counts that element's sites, in the structure's order.", "The formation energy is relative to bcc Cs, bcc K and solid I₂.", "The gap of a halide in r²SCAN+rVV10 is typically 25 to 35% too narrow, by our tests.", "With spin–orbit coupling a gap in r²SCAN+rVV10 is usually too narrow, so it needn't be nearer the real one than the gap without."], "values": {"formation_energy_eV_per_atom": -1.732, "energy_above_hull_meV_per_atom": 43, "cohesive_energy_eV_per_atom": 2.87, "band_gap_eV": 4.38, "gap_is_direct": true, "least_direct_gap_eV": 4.38, "density_g_per_cm3": 3.69, "volume_Å3_per_atom": 53.17, "magnetic_order": "none", "formation_energy_with_spin_orbit_eV_per_atom": -1.719, "band_gap_with_spin_orbit_eV": 4.07, "least_direct_gap_with_spin_orbit_eV": 4.07, "dimensions_of_bonding": 3, "is_polar": false, "nearest_neighbours_Å": {"K–I": 3.62, "Cs–I": 3.76}, "neighbours": {"Cs1": "6 I (4 at 3.89 and 2 at 3.90 Å) [CsI₆ octahedron, angles 86 to 94°]", "Cs2": "6 I at 3.76 Å [CsI₆ octahedron, angles 86 to 94°]", "K": "6 I (2 at 3.62 and 4 at 3.63 Å) [KI₆ octahedron, angles 86 to 94°]", "I1": "2 K at 3.63 Å and 4 Cs (2 at 3.76 and 2 at 3.89 Å)", "I2": "1 K at 3.62 Å and 5 Cs (4 at 3.76 and 1 at 3.90 Å)"}, "lowest_mixture_of_other_formulas": [{"formula": "CsI", "space_group": "Pm-3m", "share_of_atoms": 0.75, "formation_energy_eV_per_atom": -1.802, "structure_is_from": "the Materials Project"}, {"formula": "KI", "space_group": "Fm-3m", "share_of_atoms": 0.25, "formation_energy_eV_per_atom": -1.693, "structure_is_from": "the Materials Project"}], "energy_above_that_mixture_meV_per_atom": 43}, "structure": {"cell": {"a": 10.665, "b": 15.038, "c": 5.305}, "sites": [["Cs", "2a", 0, 0, 0], ["Cs", "4f", 0.25, 0.25, 0.5], ["K", "2b", 0.5, 0, 0], ["I", "4h", 0.2672, 0, 0.5], ["I", "4i", 0, 0.2596, 0]], "relaxed_in": "r²SCAN+rVV10", "before_relaxation": {"source": "a calculated one from the Alexandria database", "space_group": "Cmmm", "cell": {"a": 10.884, "b": 15.346, "c": 5.429}, "sites": [["Cs", "2a", 0, 0, 0], ["Cs", "4f", 0.25, 0.25, 0.5], ["K", "2b", 0.5, 0, 0], ["I", "4h", 0.2648, 0, 0.5], ["I", "4i", 0, 0.2591, 0]]}}, "notes_on_the_results": {"notes": ["Another structure of this formula, one from Alexandria in space group P2/c, lies 1 meV per atom below the crystal, which counts as a tie, and its volume is about 2% larger.", "No moments survive from a start with parallel spins.", "The band gap is direct, at Γ."], "on_the_method": {"known_error": "On compounds with a large volume per atom in our tests, it missed measured formation enthalpies by 0.06 eV per atom and volumes by 1.7% on average. Its competing phases and elements may have used any of our builds. Put on one zero, their energies agreed within 0.13 meV per atom in nine of ten, but about one magnetic run in fifty ended in another state."}}, "run_times": {"relaxation_and_ground_state": ["The learned potential PET-MAD, first guess at the structure, which DFT may not use (8 atoms): 12 s on 4 vCPUs (Intel Xeon).", "Our DFT code, r²SCAN+rVV10 single point, 2 runs (8 atoms): 12 s (16 k-points) and 35 s (24 k-points, spin-polarised) on 4 vCPUs (Intel Xeon).", "Our DFT code, r²SCAN+rVV10 relaxation (8 atoms, 24 k-points, 5 steps): 34 s on 4 vCPUs (Intel Xeon).", "Our DFT code, r²SCAN+rVV10 relaxation (8 atoms, 96 k-points, 2 steps): 8 s on 16 vCPUs (Intel Xeon).", "Our DFT code, r²SCAN+rVV10 single point with band energies (8 atoms, 32 k-points, bands at 48 k-points): 10 s on 16 vCPUs (Intel Xeon).", "Our DFT code, r²SCAN+rVV10 single point with band energies (8 atoms, 32 k-points, bands at 4 k-points): 13 s on 4 vCPUs (Intel Xeon).", "Our DFT code, r²SCAN+rVV10+SOC single point with band energies, 2 runs (8 atoms, 16 k-points): 16 s (with a search for the band edges over many further k-points) and 17 s (bands at 8 k-points) on 16 vCPUs (Intel Xeon).", "Together these used 21 vCPU-minutes."]}}